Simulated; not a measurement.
{"formula": "TlErP2Se6", "space_group": "P2_1", "property": "band gap under pressure", "method": {"name": "r²SCAN+rVV10, from cells of slightly less and more volume with the shape and atoms relaxed, at 0 K", "program": "our DFT code", "known_error": "In our tests of r²SCAN on nine mostly stiff crystals without moments, the gap's dE/d ln V was on average 1.0 eV from the measured one and its dE/dP 7 meV per GPa, though a soft crystal's error per GPa can be many times that; none of those tests used our PAW files with 4f in the core."}, "notes": ["With 4f held in the core, the band edges are those of the other electrons, and the real crystal may have a 4f level between them.", "The slopes leave out spin–orbit coupling, which can change them.", "The remaining notes are on the crystal's structure and ground state.", "Er is calculated as trivalent, with its 4f electrons held in the core, so their moment and levels are left out. Its PAW file is pslibrary's, regenerated with an added f projector that was set by agreement with VASP.", "The gap in r²SCAN+rVV10 is typically 20 to 30% too narrow, by our tests.", "The ground state's values with spin–orbit coupling are our DFT code's without it, plus the changes that VASP finds in r²SCAN, since our DFT code can't add it with our PAW files that hold 4f electrons in the core."], "structure": {"cell": {"a": 6.729, "b": 7.481, "c": 10.188, "beta": 90.87}, "sites": [["Tl", "2a", 0.1787, 0, 0.491], ["Er", "2a", 0.2853, 0.776, 0.9981], ["P", "2a", 0.186, 0.2858, 0.8233], ["P", "2a", 0.3142, 0.5068, 0.7028], ["Se", "2a", 0.094, 0.6905, 0.2587], ["Se", "2a", 0.1011, 0.7204, 0.7315], ["Se", "2a", 0.1248, 0.4136, 0.0157], ["Se", "2a", 0.354, 0.4113, 0.5077], ["Se", "2a", 0.4261, 0.084, 0.8309], ["Se", "2a", 0.4262, 0.0868, 0.171]], "relaxed_in": "r²SCAN+rVV10", "starting_structure": "a calculated one from the Materials Project"}, "values": {"gap_slope_with_pressure_meV_per_GPa": -108, "gap_slope_with_log_volume_eV": 3.13, "least_direct_gap_slope_with_log_volume_eV": 2.82, "hydrostatic_bulk_modulus_GPa": 28.9}, "ground_state": {"method": "r²SCAN+rVV10", "program": "our DFT code", "energy_above_hull_meV_per_atom": 0, "band_gap_eV": 1.66, "band_gap_with_spin_orbit_eV": 1.63, "magnetic_order_without_4f_moments": "none"}, "notes_on_the_results": {"notes": ["With 2% less and more volume (steps of 0.02 in ln V), and the shape and atoms relaxed, the pressure changes by +0.62 and −0.53 GPa, which is a bulk modulus of 28.9 GPa. Each 1% of volume changes a by 0.21%, b by 0.25% and c by 0.55%, and the angles too.", "The r²SCAN+rVV10 gap changes by −61 meV when squeezed and by +64 meV when stretched, so dE/d ln V is 3.13 eV and dE/dP is −108.3 meV per GPa.", "The least direct gap changes by −57 meV when squeezed and by +56 meV when stretched, so its dE/d ln V is 2.82 eV and its dE/dP is −97.6 meV per GPa."]}, "run_times": {"this_property": ["Our DFT code, r²SCAN+rVV10 relaxation in a fixed cell, 7 runs (20 atoms, 72 k-points): from 52 s (3 steps) to 1.7 min (6 steps) on 16 vCPUs (AMD EPYC), summing to 9.0 min.", "Our DFT code, r²SCAN+rVV10 single point with band energies, 3 runs (20 atoms, 24 k-points, bands at 39 k-points): 18 to 25 s each on 16 vCPUs (AMD EPYC), summing to 63 s.", "Together these used 2.7 vCPU-hours."]}}